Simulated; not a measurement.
{"formula": "As2TeSe2", "space_group": "C2/m", "property": "point defect", "of": {"defect": "Te on As's site", "site": ["As", "4i", 0.1178, 0, 0.4333]}, "method": {"name": "DD-RSH-CAM supercell at one k-point, with the atoms held where r²SCAN+rVV10 left them after a search in PBEsol, and corrected for its size, with r²SCAN+rVV10's changes of energy in a larger supercell of 100 atoms at four k-points", "program": "VASP 6.6.1, with our DFT code for the band gap and the permittivities, our DFT code for the step to the valence-band top, and pydefect 0.10.1 for the correction", "known_error": "This sort of defect wasn't checked systematically, but donors' levels deeper than 0.1 eV were 0.4 eV from measured ones on average, and anion vacancies' 0.2 eV; those tests had no larger supercell. Any check of this hybrid's levels against measurement, here or in the notes, used r²SCAN's step from the supercell's highest filled level to the valence-band top. None was repeated with the hybrid's own step, which is used here. That step is calculated in our DFT code, and is taken to be the same in VASP. The hybrid's difference from r²SCAN was taken in the first supercell, in which the perfect crystal differs by 0.18 Å (root mean square) from the crystal's own cell. It is assumed to hold for the unmoved crystal too, which wasn't tested, so the levels' places in the gap are less sure."}, "notes": ["Charges from +1 to −1 were calculated, in a supercell of 50 atoms whose images lie 9.5 Å apart. There, at one mean-value k-point, away from Γ, VASP relaxed twelve defect structures with PBEsol, and then, with r²SCAN+rVV10, the best at each charge that the defect held. A relaxation stops, often at its first step in the second functional, once it is predicted to gain under 4 meV more in the first or 8 meV in the second, and that gain is counted. One that runs out of steps may have up to 50 meV left. The size correction (after Kumagai and Oba) uses a static permittivity of 16 to 173 by axis. Of two sites it is on the one that is lowest at a charge of +1, by 0.04 eV in PBEsol. Its other charges were started only there, and on another site its levels may differ.", "Only the nearest neighbours are listed, so longer bonds may be left out.", "The remaining notes are on the crystal's structure and ground state.", "Without spin–orbit coupling, a narrow gap in r²SCAN+rVV10 of a compound of Sb, Te, Hg or Tl can be too wide as well as too narrow."], "caution": "Some of these results are doubtful; see the notes after them.", "values": {"host_band_gap_eV": 0.91, "stable_charges": [1, -1], "transition_levels": [{"charges": "+1/-1", "above_valence_band_eV": 0.58, "below_conduction_band_eV": 0.33}]}, "structure": {"cell": {"a": 14.327, "b": 3.842, "c": 9.507, "beta": 94.86}, "sites": [["As", "4i", 0.1178, 0, 0.4333], ["As", "4i", 0.2952, 0, 0.8632], ["Te", "4i", 0.4738, 0, 0.7213], ["Se", "4i", 0.1373, 0, 0.9653], ["Se", "4i", 0.2662, 0, 0.3298]], "relaxed_in": "r²SCAN+rVV10", "starting_structure": "a calculated one, made by putting other elements into a structure from the Materials Project or the Crystallography Open Database and relaxing it with the learned potential PET-OMat"}, "ground_state": {"method": "r²SCAN+rVV10", "program": "our DFT code", "energy_above_hull_meV_per_atom": 2, "magnetic_order": "none"}, "notes_on_the_results": {"notes": ["VASP then ran DD-RSH-CAM on three of the defect's structures and on the perfect cell, with the atoms held. Those are the states that were stable in r²SCAN or might become so, and the hybrid hasn't tested any other charge. The valence-band top is the perfect cell's highest level, moved by DD-RSH-CAM's own step from its k-point to the true top, and the gap of 0.9 eV is DD-RSH-CAM's by our DFT code. These values leave out spin–orbit coupling, which narrows the ground state's gap by 0.06 eV. The step from the perfect cell's highest filled level to the valence-band top is 0.20 eV, by two DD-RSH-CAM runs in our DFT code on r²SCAN+rVV10's structures: the perfect supercell at its one k-point, and the crystal's own cell on a k-mesh. Having only one k-point shifts that level, usually downwards through the exact exchange, and counting the step from it cancels that error. DD-RSH-CAM's share of exact exchange falls from 100% at short range to 6% at long range, which is the inverse of the crystal's electronic permittivity, and is half way between at 0.4 Å.", "With r²SCAN+rVV10, VASP also relaxed the states that the first supercell counted, and that come within 1 eV of being stable, in a larger supercell, of 100 atoms whose images lie 14.3 Å apart, and corrected them likewise. That changed their energies by −0.05 eV at +1, −0.19 eV at 0 and −0.18 eV at −1. Those relaxations had one k-point, and the energies are from a last single point on a shifted 2×2×2 mesh, which is four k-points. In the first supercell the perfect crystal's atoms relaxed by 0.18 Å (root mean square) from the structure that gives its band edges, and in the larger by only 0.01 Å. So the first move is taken to be an artefact of that cell's one k-point, and those changes include undoing it. The search for the defect's site and structures, and for the charges that it holds, was made in the first cell, so a lower site or state may have been missed, and the bond lengths that are given here are rough. DD-RSH-CAM wasn't run in that cell, and its energies at those charges are given the same changes.", "As the Fermi level rises through the gap, the defect's charge goes from +1 to −1. (+1/−1) lies 0.58 eV above the valence-band top and 0.33 eV below the conduction-band bottom. It takes more than one electron at once (negative U), and there the charge 0 lies 0.24 eV higher.", "At a charge of +1, it has 1 Se at 2.52 Å and 2 Te at 2.84 Å, where As had 1 Se at 2.42 Å and 2 Te at 2.69 Å. At a charge of −1, it has 2 Te at 2.77 Å and 1 As at 2.87 Å, where As had 1 Se at 2.42 Å and 2 Te at 2.69 Å (of which 1 Se is now 3.39 Å away), and lies 0.6 Å off the site.", "At a charge of −1 at least one starting structure didn't settle, or rearranged the whole cell, and is left out."]}, "run_times": {"this_property": ["Our DFT code, r²SCAN DFPT permittivity and Born charges with their ground state (10 atoms, 108 k-points, further k-points of its own for the field's response): 67 s on 16 vCPUs (AMD EPYC).", "Our DFT code, RPA@r²SCAN dielectric matrix at one q-point with its ground state (10 atoms, 3 k-points, 1,088 empty bands, 150 eV screening cutoff): 24 s on 16 vCPUs (AMD EPYC).", "Our DFT code, DD-RSH-CAM single point (10 atoms, 60 k-points): 3.0 min on 16 vCPUs (AMD EPYC).", "Our DFT code, DD-RSH-CAM's screened stand-in single point with band energies (10 atoms, 60 k-points, bands at 8 k-points): 3.7 min on 16 vCPUs (AMD EPYC).", "Our DFT code, r²SCAN single point, 2 runs (10 atoms): 8 s (40 k-points) and 13 s (144 k-points) on 4 vCPUs (AMD EPYC).", "Our DFT code, r²SCAN single point with band energies (10 atoms, 108 k-points, bands at 158 k-points): 12 s on 16 vCPUs (AMD EPYC).", "Our DFT code, r²SCAN single point with band energies, 4 runs (10 atoms): from 11 s (108 k-points, bands at 11 k-points) to 17 s (80 k-points, bands at 4 k-points) on 4 vCPUs (AMD EPYC), summing to 56 s.", "Our DFT code, HSE06 single point with band energies (10 atoms, 60 k-points, bands at 8 k-points): 3.5 min on 16 vCPUs (AMD EPYC).", "Our DFT code, r²SCAN DFPT Γ-point phonons, permittivity and Born charges with their ground state (10 atoms, 108 k-points, further k-points of its own for the field's response): 2.0 min on 16 vCPUs (AMD EPYC).", "Our DFT code, r²SCAN DFPT Γ-point phonons with their ground state (10 atoms, 432 k-points): 2.4 min on 16 vCPUs (AMD EPYC).", "pydefect, finite-size charge corrections, 15 runs: 2 to 4 s each on 4 vCPUs, summing to 44 s.", "Our DFT code, DD-RSH-CAM single point of the perfect supercell for the step to the valence-band top (50 atoms, 1 k-point): 21 s on 16 vCPUs (Intel Xeon).", "Our DFT code, DD-RSH-CAM single point with band edges for the step to the valence-band top (10 atoms, 84 k-points): 20 s on 16 vCPUs (Intel Xeon).", "Its runs, timed or not, include those on the perfect crystal, and the semilocal search for the defect's structures."]}}